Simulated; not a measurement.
{"formula": "BaAcFeO4", "space_group": "I4mm", "property": "band gap", "method": {"name": "HSE06, without phonons or spin–orbit coupling, but for the values that name the coupling", "program": "dft", "known_error": "In our tests on 44 magnetic insulators of 3d metals, HSE06 missed the measured gap, mostly an edge of absorption, by 0.7 eV on average, and was usually too wide."}, "notes": ["Whether the gap is direct is judged in the zone of the magnetic cell, which is twice as large as the crystal's primitive cell and folds its bands.", "Excitations within a partly filled d shell can absorb light far below this gap.", "That is with the moments along c, and is only an estimate, since a magnet's band edges may be other states in the two methods.", "The remaining notes are on the crystal's structure and ground state.", "r²SCAN+U can choose the wrong magnetic order, or give one to a crystal that really has none."], "structure": {"cell": {"a": 3.983, "c": 13.205}, "sites": [["Ba", "2a", 0, 0, 0], ["Fe", "2a", 0, 0, 0.3626], ["Ac", "2a", 0, 0, 0.7178], ["O", "2a", 0, 0, 0.196], ["O", "2a", 0, 0, 0.5208], ["O", "4b", 0, 0.5, 0.3486]], "relaxed_in": "r²SCAN+U (U = 2.5 eV on Fe)", "starting_structure": "a calculated one from the Alexandria database"}, "values": {"band_gap_eV": 3.66, "gap_type": "direct", "least_direct_gap_eV": 3.66, "band_gap_with_spin_orbit_eV": 3.64, "sizes_of_the_largest_moments_within_atomic_spheres_μB": {"Fe": 3.96, "O": 0.12}}, "ground_state": {"method": "r²SCAN+U", "program": "dft", "energy_above_hull_meV_per_atom": 0, "band_gap_eV": 2.74, "band_gap_with_spin_orbit_eV": 2.71, "magnetic_order": "antiferromagnetic"}, "notes_on_the_results": {"notes": ["The gap with spin–orbit coupling is HSE06's, less the 0.02 eV that the coupling takes from the gap in r²SCAN+U on this structure."]}, "run_times": {"this_property": ["HSE06 single point with band energies (14 atoms, 36 k-points, bands at 7 k-points, spin-polarised): 37 s on 32 vCPUs (Intel Xeon)."]}}